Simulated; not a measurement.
{"formula": "Mg2RhGe2", "space_group": "P4/mbm", "property": "relaxed structure and formation energy", "method": {"name": "r²SCAN", "program": "dft", "known_error": "On alloys and other crystals with few anions or none in our tests, it missed measured formation enthalpies by 0.05 eV per atom and volumes by 1.5% on average. Its competing phases and elements may have used any of our builds. Put on one zero, their energies agreed within 0.13 meV per atom in nine of ten, but about one magnetic run in fifty ended in another state."}, "notes": ["A learned potential took the relaxation's first steps, and DFT finished it. No distortion of lower symmetry was looked for, except any that an order of spins or orbitals brings, so the crystal may be unstable against one.", "The hull is built from a list of measured and predicted phases of these elements, in the same method. Most of those were relaxed by a learned potential and then loosely by DFT, which in a few left the potential's cell as it was.", "In our tests the cohesive energies of 22 transition metals missed by 0.4 eV per atom on average, and a compound carries its elements' errors in proportion.", "The states at the Fermi level are averaged over about 0.1 eV.", "The formation energy is relative to hcp Mg, fcc Rh and diamond Ge."], "values": {"formation_energy_eV_per_atom": -0.423, "energy_above_hull_meV_per_atom": 45, "cohesive_energy_eV_per_atom": 3.75, "band_gap_eV": 0.0, "states_at_fermi_level_per_eV_per_atom": 0.18, "unenhanced_sommerfeld_coefficient_mJ_per_K2_per_mol_of_atoms": 0.44, "density_g_per_cm3": 5.78, "volume_Å3_per_atom": 17.06, "magnetic_order": "none", "dimensions_of_bonding": 3, "is_polar": false, "nearest_neighbours_Å": {"Ge–Ge": 2.47, "Rh–Ge": 2.5, "Mg–Ge": 2.68}, "neighbours": {"Mg": "6 Ge (2 at 2.68 and 4 at 2.89 Å), 4 Rh at 3.14 Å and 5 Mg (1 at 3.19 and 4 at 3.35 Å)", "Rh": "4 Ge at 2.50 Å and 8 Mg at 3.14 Å", "Ge": "1 Ge at 2.47 Å, 2 Rh at 2.50 Å and 6 Mg (2 at 2.68 and 4 at 2.89 Å)"}, "lowest_mixture_of_other_formulas": [{"formula": "MgRhGe", "space_group": "Pnma", "share_of_atoms": 0.6, "formation_energy_eV_per_atom": -0.605, "structure_is_from": "Alexandria"}, {"formula": "Mg2Ge", "space_group": "Fm-3m", "share_of_atoms": 0.3, "formation_energy_eV_per_atom": -0.351, "structure_is_from": "the Materials Project"}, {"formula": "Ge", "share_of_atoms": 0.1}], "energy_above_that_mixture_meV_per_atom": 45}, "structure": {"cell": {"a": 6.424, "c": 4.134}, "sites": [["Mg", "4g", 0.1755, 0.6755, 0], ["Rh", "2b", 0, 0, 0.5], ["Ge", "4h", 0.3641, 0.8641, 0.5]], "relaxed_in": "r²SCAN", "before_relaxation": {"source": "a calculated one from the Alexandria database", "space_group": "P4/mbm", "cell": {"a": 6.477, "c": 4.167}, "sites": [["Mg", "4g", 0.1752, 0.6752, 0], ["Rh", "2b", 0, 0, 0.5], ["Ge", "4h", 0.3637, 0.8637, 0.5]]}}, "notes_on_the_results": {"notes": ["Another structure of this formula, one from Alexandria in space group C2/m, lies 9 meV per atom below the crystal. That structure has a formation energy of −0.432 eV per atom and 17.8 Å³ per atom, and is listed with 10 atoms in its primitive cell. On its own mesh of k-points, that structure's gap is zero in r²SCAN.", "No moments survive from a start with parallel spins."]}, "run_times": {"relaxation_and_ground_state": ["The learned potential PET-MAD, first guess at the structure, which DFT may not use (10 atoms): 13 s on 4 vCPUs (Intel Xeon).", "r²SCAN single point, 4 runs (10 atoms): from 10 s (180 k-points, light settings) to 29 s (504 k-points) on 4 vCPUs (Intel Xeon), summing to 73 s.", "r²SCAN relaxation (10 atoms, 216 k-points, 5 steps): 10 s on 4 vCPUs (Intel Xeon).", "r²SCAN relaxation (10 atoms, 504 k-points, 4 steps): 9 s on 16 vCPUs (Intel Xeon).", "r²SCAN single point with band energies (10 atoms, 250 k-points, bands at 139 k-points): 11 s on 16 vCPUs (Intel Xeon).", "Together these used 12 vCPU-minutes."]}}